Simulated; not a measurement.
{"formula": "CaEuFeNbO6", "space_group": "F-43m", "property": "electric field gradients and quadrupole couplings", "method": {"name": "r²SCAN+U (U = 2.5 eV on Fe)", "program": "dft", "known_error": "In our tests on 74 crystals, none a known magnet or with a U, 83 quadrupole couplings lay typically 10% from the measured ones, but small ones can be far off, and in four salts with nearly degenerate d orbitals Fe's Mössbauer splittings were mostly 1.6 to 3 times too large."}, "notes": ["The gradients are for atoms at rest. Vzz is the tensor's principal value of largest size. A coupling is the size of eQVzz/h, for the isotope's tabulated quadrupole moment Q (Stone, IAEA, INDC(NDS)-0833, 2021).", "Spin–orbit coupling is left out, which can move the gradients at and beside Eu. In our tests it moved some heavy elements' by next to nothing, and Bi's in Bi₂Se₃ by over half.", "The gradients are those of the magnetic state, whose order, uneven filling of the orbitals or slight distortion can give a site a gradient or an asymmetry that the structure's symmetry forbids. Where it makes a site's atoms differ, the largest is given. An NQR line leaves out the hyperfine field of that order, which would split it.", "The remaining notes are on the crystal's structure and ground state.", "r²SCAN can make the volume of a compound of divalent Eu 5% too small.", "r²SCAN+U can choose the wrong magnetic order, or give one to a crystal that really has none."], "caution": "The crystal's structure or ground state is in some doubt; see the notes after the results.", "structure": {"cell": {"a": 7.903}, "sites": [["Ca", "4a", 0, 0, 0], ["Eu", "4b", 0.5, 0.5, 0.5], ["Fe", "4c", 0.25, 0.25, 0.25], ["Nb", "4d", 0.75, 0.75, 0.75], ["O", "24g", 0.5012, 0.25, 0.25]], "relaxed_in": "r²SCAN+U (U = 2.5 eV on Fe)", "starting_structure": "a calculated one from the Alexandria database"}, "values": {"sites": {"Ca": {"Vzz_1e21_V_per_m2": 0.0}, "Eu": {"Vzz_1e21_V_per_m2": 0.0}, "Fe": {"Vzz_1e21_V_per_m2": 0.0}, "Nb": {"Vzz_1e21_V_per_m2": 0.0}, "O": {"Vzz_1e21_V_per_m2": 0.35, "asymmetry": 0.18, "Vzz_axis": "along ⟨100⟩ (along its bonds to Fe and Nb)", "isotope": "17O", "quadrupole_coupling_size_MHz": 0.219, "highest_NQR_line_MHz": 0.065}}}, "ground_state": {"method": "r²SCAN+U", "program": "dft", "energy_above_hull_meV_per_atom": 89, "magnetic_order": "ferrimagnetic"}, "notes_on_the_results": {"notes": ["By Löwdin's projections, O's p orbital along the axis of Vzz holds 1.67 electrons, and the two across it 1.69 each on average. These counts move charge from anions to cations, so they compare only between sites with like neighbours, and to about 0.03 electron. In our tests an imbalance of under 0.2 electron followed the gradient poorly.", "The remaining notes are on the crystal's structure and ground state.", "The electrons with a U may settle in several states, and this is the lowest that a search found in this cell.", "r²SCAN puts europium's filled 4f states too high, which often closes a gap, and then makes its magnetic order unreliable. In that functional the crystal's electrons nearly fill whole bands, so the real one may well be a semiconductor."]}, "run_times": {"this_property": ["r²SCAN+U single point with electric field gradients, 2 runs (10 atoms, spin-polarised): 57 s (12×12×12 k-mesh) and 81 s (15×15×15 k-mesh) on 16 vCPUs (Intel Xeon).", "r²SCAN+U single point (10 atoms, 9×9×9 k-mesh, spin-polarised): 2.0 min on 4 vCPUs (Intel Xeon).", "Together these used 45 vCPU-minutes."]}}